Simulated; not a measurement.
{"formula": "BaCaLaSbO6", "space_group": "P-1", "property": "Bader charges", "method": {"name": "r²SCAN, with Bader's analysis of the density", "program": "our DFT code", "known_error": "In our tests on over 100 crystals, our DFT code's and VASP's mean charges of an element differed by 0.01 e in the median, and by about 0.3 e at most, in perchlorates, where our DFT code's match a calculation with all the electrons."}, "notes": ["A Bader charge is not an oxidation state: in a salt it's usually smaller, and in an alloy it also counts how the atoms share the space.", "Our own script averages the atoms' charges, and gives any maximum of the density on a bond between two like atoms of a non-metal or metalloid to those atoms.", "The values leave out spin–orbit coupling.", "The remaining notes are on the crystal's structure and ground state.", "The gap in r²SCAN is typically 20 to 30% too narrow, by our tests."], "values": {"mean_charges_e": {"Ba": 1.57, "Ca": 1.62, "La": 2.12, "Sb": 3.02, "O": -1.39}, "mean_basin_volumes_Å3": {"Ba": 22.4, "Ca": 13.5, "La": 18.0, "Sb": 9.1, "O": 14.9}}, "structure": {"cell": {"a": 5.957, "b": 5.987, "c": 8.541, "alpha": 90.33, "beta": 90.42, "gamma": 90.24}, "sites": [["Ba", "2i", 0.0082, 0.5271, 0.75], ["Ca", "2i", 0.4984, 0.9698, 0.2452], ["La", "1a", 0, 0, 0], ["La", "1h", 0.5, 0.5, 0.5], ["Sb", "1b", 0, 0, 0.5], ["Sb", "1e", 0.5, 0.5, 0], ["O", "2i", 0.1009, 0.9871, 0.2741], ["O", "2i", 0.1787, 0.2767, 0.5256], ["O", "2i", 0.2218, 0.3202, 0.9846], ["O", "2i", 0.2752, 0.8256, 0.5644], ["O", "2i", 0.3323, 0.7823, 0.9431], ["O", "2i", 0.4473, 0.5695, 0.2269]], "relaxed_in": "r²SCAN", "starting_structure": "a calculated one from the Alexandria database"}, "ground_state": {"method": "r²SCAN", "program": "our DFT code", "energy_above_hull_meV_per_atom": 75, "magnetic_order": "none"}, "run_times": {"this_property": ["Our DFT code, r²SCAN single point with Bader charges (20 atoms, 140 k-points): 23 s on 16 vCPUs (AMD EPYC)."]}}